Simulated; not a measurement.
{"property": "XPS core-level shifts at a defect", "host": "monoclinic ZrO₂", "formula": "ZrO2", "space_group": "P2_1/c", "defect": "Sc on a site of Zr next to a vacancy of O", "symbol": "Sc_Zr–v_O(-1)", "charge": -1, "series": ["Core-level shifts of Sc in monoclinic ZrO₂", "Core-level shifts of the host's atoms around a guest on a site of Zr next to a vacancy of O in monoclinic ZrO₂"], "method": "Every value is calculated by DFT, and not measured, in the plane-wave PAW program VASP 6.6.1. The cell has 144 sites, on a lattice from r²SCAN in our DFT code, with one mean-value k-point, a cutoff of 410 eV and the PAW files O, Sc_sv and Zr_sv. The start is the lowest state of this charge in an earlier search of many sites, shapes and spins, in r²SCAN and HSE06. Its relaxation is in the meta-GGA r²SCAN, as a closed shell. That state's bonds, charges and core levels are used to choose at most three atoms, within 5.5 Å of the defect. On that structure, r²SCAN, the screened hybrid HSE06 and the GGA PBEsol give each one's binding energy as the difference of two total energies (ΔSCF), without and with a whole core hole. Its electron leaves the cell, the valence electrons relax, and the atoms and the other core electrons are held. The hole has no spin, and there is no spin–orbit coupling. Such an energy holds a constant of the PAW file, so only its shift is given, from a reference in the same supercell. Our own code aligns each cell with the perfect one by its far atoms' core levels, and takes out the potential of a charged defect's images, as Kumagai and Oba's point charges (Phys. Rev. B 89, 195205) in the crystal's calculated static permittivity. Bader charges are from critic2, with the smooth valence density summed in the whole density's basins, so they can differ from all-electron ones. The warm-ups start from neutral atoms' density, which in a charged cell draws a harmless warning from VASP's mixer (BRMIX).", "definitions": "A positive shift is to a higher binding energy. It's that between two peaks of one sample, with one Fermi level, in the limit of few defects. A defect that moves the Fermi level also moves all the peaks together, which isn't counted. A charged defect's own potential is counted, with no screening by free carriers or by a nearby defect of the other sign. The initial-state part is from the Kohn–Sham core level in the ground state, and the screening part is the rest, which is negative where the electrons screen the hole better than at the reference. The final state is the one that an SCF with a closed shell reached, and there are no satellites, widths or intensities. Few atoms lie beside a dilute defect, so a shift doesn't show that its peak could be seen. A small v is a vacancy.", "lab_check": "This method missed its lab check, whose mark was a mean miss of 25%. On 36 shifts of a host's atom with one or two known bonds changed, r²SCAN's mean miss was 0.63 eV, or 56% of the measured shifts' mean size (59% in HSE06 and 52% in PBEsol). Of the 34 that were measured at 0.3 eV or more, it gave 33 the right sign and 1 almost no shift, but it gave the smaller shift of Si–H in silicon the wrong sign. All are lines of O, C, Si, Ge or As, so no metal's line was checked, and none was measured at a lone defect in a bulk crystal. They are of the same bond at a surface, at an interface or in a film, where its strain, screening and charge differ. Our shift was too large in 13 of the 14 where our defect was charged (mostly O–H), and too small in 15 of the 22 where it was neutral. On 6 shifts between two forms of a guest, mostly in heavily doped or implanted samples, r²SCAN's mean miss was 2.55 eV (89%), with every sign right. Most of that miss is from two shifts in SiO₂ between forms of opposite charge, which it made about 2.5 times too large.", "known_error": "In our tests in r²SCAN, a cell about twice as large moved 35 shifts at 16 charged defects by a mean 0.02 eV (1.5% of their mean size) and at most 0.08, and 12 shifts at 6 neutral ones by a mean 0.04 eV (6%) and at most 0.15, at a deep defect in silicon. A cutoff of 600 eV with harder PAW files for the light elements moved 20 shifts by a mean 0.01 eV (0.7%). Like atoms' core levels in the perfect cells differ by up to 0.04 eV, and mostly by under 0.01, so a shift of under 0.1 eV means little. Searching 61 defects again, with three times the random moves, found a lower state at 7 of their 183 stable charges (4%).", "notes": ["Any electrons in the empty site are counted in its neighbours' Bader charges, and can be shared out unevenly among like atoms, so only their sum is reliable."], "lines": [{"line": "Sc 2p", "atom": "Sc1", "which": "the defect's own Sc", "neighbours_in_r²SCAN": "6 O at 2.05 to 2.30 Å", "Bader_charge_in_r²SCAN_e": 2.04, "against": "the line of Sc_Zr(-1) in the same crystal", "shift_eV": {"r²SCAN": -0.78, "HSE06": -0.87, "PBEsol": -0.7}, "agreement_between_methods": "The three methods agree on the sign. They span 0.17 eV, or 22% of their mean size.", "parts_in_r²SCAN_eV": {"initial_state": -0.2, "screening": -0.58}, "alignment_and_images_included_in_r²SCAN_eV": -0.04, "reference_sites_in_r²SCAN": [{"neighbours": "7 O at 2.07 to 2.33 Å", "Bader_charge_e": 2.11}]}, {"line": "O 1s", "atom": "O2", "which": "the O whose bonds the defect changes most, or one of several such, which is on or near a site of its own, 2.0 Å from the nearest part of the defect", "neighbours_in_r²SCAN": "2 Zr at 2.03 to 2.12 Å and 1 Sc at 2.05 Å", "Bader_charge_in_r²SCAN_e": -1.29, "against": "the line of O on the same kind of site in the perfect crystal", "shift_eV": {"r²SCAN": -0.46, "HSE06": -0.47, "PBEsol": -0.44}, "shift_from_the_mean_line_of_all_its_sites_eV": {"r²SCAN": -0.68, "HSE06": -0.72, "PBEsol": -0.66}, "agreement_between_methods": "The three methods agree on the sign. They span 0.03 eV, or 7% of their mean size.", "parts_in_r²SCAN_eV": {"initial_state": -0.42, "screening": -0.04}, "alignment_and_images_included_in_r²SCAN_eV": -0.26, "reference_sites_in_r²SCAN": [{"share": 0.5, "neighbours": "4 Zr at 2.15 to 2.27 Å", "Bader_charge_e": -1.36, "shift_from_the_mean_eV": 0.22}, {"is_this_atom's": true, "share": 0.5, "neighbours": "3 Zr at 2.05 to 2.16 Å", "Bader_charge_e": -1.3, "shift_from_the_mean_eV": -0.22}]}, {"line": "Zr 3d", "atom": "Zr5", "which": "the Zr whose bonds the defect changes most, or one of several such, which is on or near a site of its own, 2.2 Å from the nearest part of the defect", "neighbours_in_r²SCAN": "6 O at 2.07 to 2.23 Å", "Bader_charge_in_r²SCAN_e": 2.08, "against": "the line of Zr in the perfect crystal", "shift_eV": {"r²SCAN": -1.2, "HSE06": -1.33, "PBEsol": -1.06}, "agreement_between_methods": "The three methods agree on the sign. They span 0.27 eV, or 23% of their mean size.", "parts_in_r²SCAN_eV": {"initial_state": -0.64, "screening": -0.56}, "alignment_and_images_included_in_r²SCAN_eV": -0.26, "reference_sites_in_r²SCAN": [{"neighbours": "7 O at 2.05 to 2.27 Å", "Bader_charge_e": 2.66}]}], "structure_in_r²SCAN": {"shape": "One Sc lies on a 7-fold site of Zr, with 6 O at 2.05 to 2.30 Å. A 4-fold site of O is empty, 2.30 Å from the Sc. The empty site of O is of kind 1 of 2, which has 4 Zr at 2.15 to 2.27 Å in the perfect crystal.", "largest_force_eV_per_Å": 0.03, "triplet_above_the_closed_shell_at_this_structure_and_k_point_eV": 1.14, "nearest_and_most_shifted_atoms": {"columns": "atom, x, y and z (Å from the defect's middle), Bader charge (e), and initial-state shift (eV; O 1s, Sc 2p and Zr 3d) from its own site in the perfect crystal, or for one of the defect's own atoms from its reference", "rows": ["Sc1 -0.564 -0.791 0.615 +2.04 -0.20", "O2 -1.736 -2.298 1.355 -1.29 -0.42", "O3 -2.253 0.364 0.289 -1.30 -0.39", "Zr4 -0.079 2.288 -2.019 +2.35 -0.43", "Zr5 2.119 -0.325 -1.602 +2.08 -0.64", "O6 0.157 0.732 1.968 -1.38 -0.34", "O7 -1.313 -1.460 -1.304 -1.30 -0.34", "O8 1.053 -1.864 -0.397 -1.38 -0.37", "Zr9 1.703 1.822 1.008 +2.38 -0.66", "O10 0.630 -1.851 2.277 -1.35 -0.37", "O11 1.002 3.273 -0.386 -1.38 +0.02", "O12 2.892 0.336 0.291 -1.32 -0.10", "O13 0.985 0.712 -3.203 -1.38 -0.01", "O14 -1.801 1.173 -2.321 -1.31 -0.17", "O15 3.349 1.161 -2.341 -1.30 -0.17", "Zr16 -2.988 -0.329 -1.580 +2.65 -0.25"]}, "references": {"Sc_Zr(-1)": "One Sc lies on a 7-fold site of Zr, with 7 O at 2.07 to 2.33 Å."}, "primitive_cell_Å": ["5.1534 0.0000 -0.0098", "0.0000 5.2249 0.0000", "-0.8617 0.0000 5.2606"], "supercell_matrix": [[-1, -2, -1], [1, -2, 1], [-2, 1, 1]], "nearest_image_Å": 12.5}, "run_times": ["r²SCAN relaxation in VASP, with core levels and a triplet's single point, 2 runs (143 to 144 atoms): 731 to 995 s each on 16 vCPUs (AMD EPYC, Intel Xeon).", "r²SCAN relaxation of the perfect cell in VASP, with core levels and Bader charges (144 atoms): 405 s on 16 vCPUs (AMD EPYC).", "r²SCAN single point in VASP, and its Bader charges in critic2, 3 runs (143 to 144 atoms): 242 to 312 s each on 16 vCPUs (AMD EPYC, Intel Xeon).", "r²SCAN single points without a core hole and with each, in VASP, from a semilocal warm-up, 4 runs (143 to 144 atoms): 495 to 1,857 s each on 16 vCPUs (AMD EPYC).", "HSE06 single point without a core hole, in VASP, from a semilocal warm-up, 3 runs (143 to 144 atoms): 1,351 to 1,764 s each on 16 vCPUs (AMD EPYC).", "HSE06 single point with a core hole, in VASP, from a semilocal warm-up, 7 runs (143 to 144 atoms): 1,145 to 1,745 s each on 16 vCPUs (AMD EPYC, Intel Xeon).", "PBEsol single points without a core hole and with each, in VASP, from a semilocal warm-up, 4 runs (143 to 144 atoms): 239 to 1,363 s each on 16 vCPUs (AMD EPYC).", "PBEsol single point without a core hole, in VASP, from a semilocal warm-up (144 atoms): 140 s on 16 vCPUs (AMD EPYC)."]}